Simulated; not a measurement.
{"formula": "ZrAs2Te", "space_group": "Pm", "property": "refractive index and optical absorption", "method": {"name": "r²SCAN+rVV10 by independent particles, moved to HSE06's gap, without excitons, local fields, phonons or spin–orbit coupling", "program": "dft", "known_error": "In our tests on 54 crystals with direct gaps over 1.2 eV, it missed the refractive index measured below the gap by 3% on average, while Abbe numbers were about a quarter too high, and absorption near the edge was often only half the measured."}, "notes": ["Local fields would lower the index and the absorption most for light polarised perpendicular to its layers. In our tests on four layered semiconductors, that index less the one within the layers was 0.2 to 0.6 too high, so a large birefringence may be half the real one, and a small one many times too small or of the wrong sign. If p, d or f levels of Te form a band edge, spin–orbit coupling mixes them, which can brighten a weak or forbidden transition, though not one that parity forbids, and can shrink the spread between polarisations.", "Coordinates of k are in the reciprocal axes of the conventional cell."], "caution": "Some of these results are doubtful; see the notes after them.", "values": {"refractive_index_at_long_wavelengths": 5.19, "electronic_permittivity": 26.9, "refractive_index_at_589_nm": 3.17, "refractive_index_at_589_nm_by_polarisation": {"along b": 2.49, "nearly perpendicular to the bc plane": 3.98, "at 3° from c": 3.35}, "birefringence_at_long_wavelengths": 3.114, "birefringence_at_589_nm": 1.497, "abbe_number": null, "onset_of_direct_absorption_at_1_per_μm_eV": 0.74, "onset_above_band_gap_eV": 0.51, "onset_of_direct_absorption_at_10_per_μm_eV": 1.0, "direct_absorption_at_589_nm_per_μm": 50, "efficiency_of_an_ideal_solar_cell_0.5_μm_thick_by_direct_absorption_percent": 1.8}, "structure": {"cell": {"a": 3.793, "b": 3.712, "c": 7.194, "beta": 91.5}, "sites": [["Zr", "1a", 0, 0, 0], ["As", "1a", 0.4665, 0, 0.7117], ["As", "1b", 1.0334, 0.5, 0.6812], ["Te", "1b", 0.5021, 0.5, 0.1863]], "relaxed_in": "r²SCAN+rVV10", "starting_structure": "a calculated one from the Alexandria database"}, "ground_state": {"method": "r²SCAN+rVV10", "program": "dft", "energy_above_hull_meV_per_atom": 100, "magnetic_order": "none"}, "notes_on_the_results": {"notes": ["Every transition is moved up by 0.22 eV, which makes the least direct gap 0.66 eV, as in HSE06. The band gap in HSE06 is 0.23 eV, and without phonons nothing is absorbed between the two.", "The transition across r²SCAN+rVV10's least direct gap, at the zone-boundary point k = (0, 0.5, 0), is weak: its Kane energy 2|p|²/m is 0.24 eV, as a mean over polarisations. The first transition at that point whose mean Kane energy is 1 eV or more lies 0.33 eV higher.", "Some polarisation reaches 1 per μm at 0.71 eV, and at 1.06 eV all of them do, a spread of 0.35 eV. The first polarisation lies along b and the last nearly perpendicular to the ab plane, 90° apart. In between, the strongest absorption falls back to 1.9 per μm, at 0.94 eV.", "Up to 8 eV, the mean ε₂, smoothed by 0.1 eV, has peaks of 50 at 1.3 eV and 17 at 3.4 eV.", "Light of 589 nm lies above the direct gap, so the index there is the real part of a complex one, which we haven't tested and which can change fast with the wavelength. The mean index doesn't rise from 656 nm to 486, where it is 3.41 and 3.19, so it has no Abbe number.", "Sunlight (AM1.5G) offers 69.0 mA/cm² above the band gap of 0.23 eV, of which a film 500 nm thick on a mirror, with no reflection at its front, absorbs 57.5 by direct transitions. With only the radiative loss of a perfect absorber with that gap, a film's efficiency would be 1.8%.", "Spin–orbit coupling, which is left out, narrows the band gap by 0.07 eV, but hardly changes the least direct one. A solar cell's efficiency could be far from this one.", "The onsets share the error of HSE06's gap. In our tests on 27 semiconductors to which it gave under 1 eV, HSE06 missed the measured gap by 0.2 eV on average.", "The remaining notes are on the crystal's structure and ground state.", "In r²SCAN+rVV10, a gap as narrow as this crystal's is often half the real one, or less."]}, "run_times": {"this_property": ["HSE06 single point with band energies, 2 runs (4 atoms, 144 k-points): 19 s (bands at 5 k-points) and 20 s (bands at 9 k-points) on 16 vCPUs (AMD EPYC).", "r²SCAN+rVV10 single point with independent-particle optics (4 atoms, 320 k-points, 160-point k-mesh for the optics, 54 bands, k·p interpolation between the k-points): 40 s on 4 vCPUs (AMD EPYC).", "r²SCAN+rVV10 single point with independent-particle optics (4 atoms, 320 k-points, 1 k-point for the optics, 11 empty bands): 30 s on 4 vCPUs (AMD EPYC).", "Together these used 15 vCPU-minutes."]}}